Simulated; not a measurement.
{"formula": "Ca3Ag2Si4", "space_group": "C2/m", "property": "Bader charges", "method": {"name": "r²SCAN, with Bader's analysis of the density", "program": "our DFT code", "known_error": "In our tests on over 100 crystals, our DFT code's and VASP's mean charges of an element differed by 0.01 e in the median, and by about 0.3 e at most, in perchlorates, where our DFT code's match a calculation with all the electrons."}, "notes": ["Sites are numbered by element in the order of the structure's list, and are given only where an element's atoms differ by 0.05 e or more.", "A Bader charge is not an oxidation state: in a salt it's usually smaller, and in an alloy it also counts how the atoms share the space.", "Our own script averages the atoms' charges, and gives any maximum of the density on a bond between two like atoms of a non-metal or metalloid to those atoms.", "Electrons between the atoms, as in an electride, count as an atom's unless the density has a maximum there."], "structure": {"cell": {"a": 11.397, "b": 4.095, "c": 8.574, "beta": 100.68}, "sites": [["Ca", "2a", 0, 0, 0], ["Ca", "4i", 0.3361, 0, 0.332], ["Ag", "4i", 0.3879, 0, 0.7227], ["Si", "4i", 0.0516, 0, 0.3977], ["Si", "4i", 0.2789, 0, 0.9444]], "relaxed_in": "r²SCAN", "starting_structure": "a calculated one from the Alexandria database"}, "values": {"mean_charges_e": {"Ca": 1.42, "Ag": -0.82, "Si": -0.66}, "charges_of_unlike_sites_e": {"Si1": -0.62, "Si2": -0.69}, "mean_basin_volumes_Å3": {"Ca": 14.4, "Ag": 26.1, "Si": 25.4}}, "ground_state": {"method": "r²SCAN", "program": "our DFT code", "energy_above_hull_meV_per_atom": 51, "magnetic_order": "none"}, "run_times": {"this_property": ["Our DFT code, r²SCAN single point with Bader charges (9 atoms, 480 k-points): 9 s on 16 vCPUs (AMD EPYC)."]}}